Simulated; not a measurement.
{"formula": "FeIn2SnO6", "space_group": "P1", "property": "magnetic ordering temperature, exchange couplings and magnons", "method": {"name": "r²SCAN+U (U = 2.5 eV on Fe) fit to collinear orders' energies, with a classical Monte Carlo", "program": "The DFT code and UppASD 6.0.2", "known_error": "On oxides and fluorides with a U it was mostly too low, and came within a quarter of the measured ordering temperature for 7 of 9 in our first test but only 1 of 11 in a second, where it gave 0.1 to 2 times the measured one, and it was far too high for a ferromagnetic iodide."}, "notes": ["The couplings are from the energies of collinear orders, with the relaxed crystal held. 30 runs were made, in cells of up to 40 atoms. The k-meshes have 36 to 96 points.", "The magnons are from linear spin-wave theory without anisotropy.", "The Curie–Weiss temperature is much rougher than an ordering temperature, and can have the wrong sign where couplings compete.", "A coupling's neighbours are the number of such pairs that an atom of its first site has, on average.", "With the same couplings, quantum spins S would have mean-field and Curie–Weiss temperatures (S + 1)/S times as large as these classical ones.", "With a U the couplings and magnons may still be too strong. Classical spins order too low, which can hide that in the temperature.", "The values leave out spin–orbit coupling.", "The remaining notes are on the crystal's structure and ground state.", "In our tests on oxides, the gap in r²SCAN with a U missed measured ones by 0.5 eV on average, and was about as often too wide as too narrow.", "r²SCAN+U can choose the wrong magnetic order, or give one to a crystal that really has none."], "caution": "Some of these results are doubtful; see the notes after them.", "structure": {"cell": {"a": 5.393, "b": 5.43, "c": 5.7, "alpha": 91.18, "beta": 117.46, "gamma": 119.51}, "sites": [["Fe", "1a", 0, 0, 0], ["In", "1a", 0.4266, 0.2122, 0.6457], ["In", "1a", 0.4328, 0.714, 0.1537], ["Sn", "1a", 0.0103, 0.5049, 0.5211], ["O", "1a", 0.1948, 0.7901, 0.3282], ["O", "1a", 0.1985, 0.8964, 0.819], ["O", "1a", 0.4985, 0.6102, 0.8137], ["O", "1a", 0.5308, 0.4052, 0.3261], ["O", "1a", 0.9176, 0.1231, 0.3179], ["O", "1a", 0.918, 0.311, 0.8142]], "relaxed_in": "r²SCAN+U (U = 2.5 eV on Fe)", "starting_structure": "a calculated one from the Alexandria database"}, "values": {"neel_temperature_K": 2.6, "mean_field_temperature_K": 4.4, "curie_weiss_temperature_K": -4.9, "model_keeps_the_order": true, "magnon_bandwidth_meV": 0.63, "fastest_magnon_speed_km_per_s": 0.44, "slowest_magnon_speed_km_per_s": 0.07, "mean_spins_with_what_they_induce_μB": {"Fe": 4.0}, "chief_couplings": [{"pair": "Fe–Fe", "distance_Å": 5.43, "neighbours": 2, "spins": "opposed", "J_meV": -0.07}, {"pair": "Fe–Fe", "distance_Å": 5.45, "neighbours": 2, "spins": "opposed", "J_meV": 0.03}, {"pair": "Fe–Fe", "distance_Å": 5.7, "neighbours": 2, "spins": "opposed", "J_meV": -0.29}, {"pair": "Fe–Fe", "distance_Å": 5.7, "neighbours": 2, "spins": "parallel", "J_meV": -0.05}, {"pair": "Fe–Fe", "distance_Å": 5.76, "neighbours": 2, "spins": "opposed", "J_meV": -0.25}, {"pair": "Fe–Fe", "distance_Å": 7.79, "neighbours": 2, "spins": "parallel", "J_meV": 0.02}, {"pair": "Fe–Fe", "distance_Å": 9.39, "neighbours": 2, "spins": "opposed", "J_meV": -0.02}]}, "ground_state": {"method": "r²SCAN+U", "program": "dft", "energy_above_hull_meV_per_atom": 27, "magnetic_order": "antiferromagnetic"}, "notes_on_the_results": {"notes": ["They are fitted to E = −Σ J e·e over pairs of unit vectors, so a positive J favours parallel spins. There are 11 couplings, out to 9.4 Å, which take in those of longer bonds. Of the couplings, 4 are too small to tell from none, and taken as none. The fit misses the energies by 0.02 meV per spin, where those energies span 1.2 meV per spin. With only 7 of the couplings it misses by 0.03, so the others may be standing in for something else, and the results are rough.", "All of one atom's couplings add up to: Fe +1.14 meV. In such a sum each counts as positive where it favours this order. In the model, parallel spins lie 1.2 meV per spin above this order, with the structure held.", "In the model this order is stable against every small turn, so no spiral, canting or other order lies lower.", "The remaining notes are on the crystal's structure and ground state.", "The lowest calculated mixture of competing phases rests on the fitted energy of Fe, with which that metal's compounds are usually off by 0.1 eV for each of its atoms, and seldom by over 0.3. Alloys and other metal-rich compounds of Fe are left out in r²SCAN+U, and one of them might lower the mixture."]}, "run_times": {"this_property": ["r²SCAN+U single point, 30 runs (spin-polarised): from 24 s (20 atoms, 72 k-points) to 2.2 min (40 atoms, 48 k-points) on 16 vCPUs, summing to 29 min.", "UppASD, classical Heisenberg Monte Carlo temperature scan with the model's ground state and spin waves (2 spins and 14 couplings per cell, supercells of some thousands of spins): 20 s on 16 vCPUs (AMD EPYC).", "Together these used 7.9 vCPU-hours."]}}